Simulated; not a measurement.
{"formula": "RbLaCdCl6", "space_group": "P-31c", "property": "electric field gradients and quadrupole couplings", "method": {"name": "r²SCAN+rVV10", "program": "dft", "known_error": "In our tests on 74 crystals, 83 quadrupole couplings of various elements lay typically 10% from the measured ones, and within 25% four times in five, though small ones can be far off."}, "notes": ["The gradients are for atoms at rest. Vzz is the tensor's principal value of largest size. A coupling is the size of eQVzz/h, for the isotope's tabulated quadrupole moment Q (Stone, IAEA, INDC(NDS)-0833, 2021).", "The remaining notes are on the crystal's structure and ground state.", "The gap of a halide in r²SCAN+rVV10 is typically 25 to 35% too narrow, by our tests."], "structure": {"cell": {"a": 7.09, "c": 13.617}, "sites": [["Rb", "2b", 0, 0, 0], ["La", "2c", "1/3", "2/3", 0.25], ["Cd", "2d", "2/3", "1/3", 0.25], ["Cl", "12i", 0.0171, 0.3823, 0.6364]], "relaxed_in": "r²SCAN+rVV10", "starting_structure": "a calculated one from the Alexandria database"}, "values": {"sites": {"Rb": {"Vzz_1e21_V_per_m2": -0.114, "asymmetry": 0.0, "isotope": "87Rb", "quadrupole_coupling_size_MHz": 0.367, "highest_NQR_line_MHz": 0.184}, "La": {"Vzz_1e21_V_per_m2": 2.79, "asymmetry": 0.0, "isotope": "139La", "quadrupole_coupling_size_MHz": 13.9, "highest_NQR_line_MHz": 2.98}, "Cd": {"Vzz_1e21_V_per_m2": -0.65, "asymmetry": 0.0}, "Cl": {"Vzz_1e21_V_per_m2": 5.11, "asymmetry": 0.76, "Vzz_axis": "towards a neighbouring Cd", "isotope": "35Cl", "quadrupole_coupling_size_MHz": 10.1, "highest_NQR_line_MHz": 5.51}}}, "ground_state": {"method": "r²SCAN+rVV10", "program": "dft", "energy_above_hull_meV_per_atom": 87, "magnetic_order": "none"}, "notes_on_the_results": {"notes": ["By Löwdin's projections, Cl's p orbital along the axis of Vzz holds 1.84 electrons, and the two across it 1.87 each on average. These counts move charge from anions to cations, so they compare only between sites with like neighbours, and to about 0.03 electron. In our tests an imbalance of under 0.2 electron followed the gradient poorly."]}, "run_times": {"this_property": ["r²SCAN+rVV10 single point with electric field gradients (18 atoms, 75 k-points): 14 s on 16 vCPUs (Intel Xeon).", "r²SCAN+rVV10 single point (18 atoms, 75 k-points): 16 s on 16 vCPUs (Intel Xeon).", "Together these used 8.0 vCPU-minutes."]}}